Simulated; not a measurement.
{"formula": "Ca2Ni2Si", "space_group": "Immm", "property": "relaxed structure and formation energy", "method": {"name": "r²SCAN", "program": "dft", "known_error": "On alloys and other crystals with few anions or none in our tests, it missed measured formation enthalpies by 0.05 eV per atom and volumes by 1.5% on average. Its competing phases and elements may have used any of our builds. Put on one zero, their energies agreed within 0.13 meV per atom in nine of ten, but about one magnetic run in fifty ended in another state."}, "notes": ["A learned potential took the relaxation's first steps, and DFT finished it. No distortion of lower symmetry was looked for, except any that an order of spins or orbitals brings, so the crystal may be unstable against one.", "The hull is built from a list of measured and predicted phases of these elements, in the same method. Most of those were relaxed by a learned potential and then loosely by DFT, which in a few left the potential's cell as it was.", "In our tests the cohesive energies of 22 transition metals missed by 0.4 eV per atom on average, and a compound carries its elements' errors in proportion.", "The states at the Fermi level are averaged over about 0.1 eV.", "The formation energy is relative to fcc Ca, ferromagnetic fcc Ni and diamond Si."], "values": {"formation_energy_eV_per_atom": -0.422, "energy_above_hull_meV_per_atom": 21, "cohesive_energy_eV_per_atom": 4.05, "band_gap_eV": 0.0, "states_at_fermi_level_per_eV_per_atom": 0.53, "unenhanced_sommerfeld_coefficient_mJ_per_K2_per_mol_of_atoms": 1.24, "density_g_per_cm3": 4.02, "volume_Å3_per_atom": 18.64, "magnetic_order": "none", "dimensions_of_bonding": 3, "is_polar": false, "nearest_neighbours_Å": {"Ni–Si": 2.31, "Ca–Ni": 2.96}, "neighbours": {"Ca": "6 Ni (4 at 2.96 and 2 at 3.04 Å), 4 Si (2 at 3.15 and 2 at 3.40 Å) and 5 Ca (1 at 3.40 and 4 at 3.47 Å)", "Ni": "2 Si at 2.31 Å, 2 Ni at 2.46 and 2.84 Å and 6 Ca (4 at 2.96 and 2 at 3.04 Å)", "Si": "4 Ni at 2.31 Å and 8 Ca (4 at 3.15 and 4 at 3.40 Å) [icosahedron]"}, "shortest_distances_of_other_pairs_Å": {"Si–Si": 3.92}, "lowest_mixture_of_other_formulas": [{"formula": "CaNi2Si", "space_group": "P6_3/mmc", "share_of_atoms": 0.64, "formation_energy_eV_per_atom": -0.546, "structure_is_from": "the Materials Project"}, {"formula": "Ca6Ni2Si", "space_group": "P-3m1", "share_of_atoms": 0.36, "formation_energy_eV_per_atom": -0.259, "structure_is_from": "our own calculations"}], "energy_above_that_mixture_meV_per_atom": 21}, "structure": {"cell": {"a": 3.917, "b": 5.307, "c": 8.968}, "sites": [["Ca", "4i", 0, 0, 0.3105], ["Ni", "4g", 0, 0.2321, 0], ["Si", "2b", 0, 0.5, 0.5]], "relaxed_in": "r²SCAN", "before_relaxation": {"source": "a calculated one from the Alexandria database", "space_group": "Immm", "cell": {"a": 3.961, "b": 5.282, "c": 9.031}, "sites": [["Ca", "4i", 0, 0, 0.3077], ["Ni", "4g", 0, 0.2396, 0], ["Si", "2b", 0, 0.5, 0.5]]}}, "notes_on_the_results": {"notes": ["Another structure of this formula, one from Alexandria in space group C2/c, lies 2 meV per atom below the crystal, which counts as a tie, and has nearly the same volume.", "No lower state came from starting with parallel or opposed spins."]}, "run_times": {"relaxation_and_ground_state": ["The learned potential PET-OMat, first guess at the structure, which DFT may not use (5 atoms): 9 s on 4 vCPUs (Intel Xeon).", "r²SCAN single point, 10 runs: from 7 s (5 atoms, 320 k-points, light settings) to 19 s (10 atoms, 160 k-points, spin-polarised, light settings) on 4 vCPUs (AMD EPYC), summing to 2.1 min.", "r²SCAN single point, 2 runs (10 atoms, 216 k-points, spin-polarised, light settings): 7 s each on 16 vCPUs (AMD EPYC).", "r²SCAN relaxation (5 atoms, 384 k-points, 6 steps): 18 s on 4 vCPUs (AMD EPYC).", "r²SCAN relaxation (5 atoms, 1,080 k-points, 5 steps): 12 s on 16 vCPUs (AMD EPYC).", "r²SCAN single point with band energies (5 atoms, 576 k-points, bands at 369 k-points): 20 s on 4 vCPUs (AMD EPYC).", "Together these used 19 vCPU-minutes."]}}